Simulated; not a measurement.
{"formula": "YW3B4", "space_group": "Pmm2", "property": "relaxed structure and formation energy", "method": {"name": "r²SCAN", "program": "our DFT code", "known_error": "On alloys and other crystals with few anions or none in our tests, it missed measured formation enthalpies by 0.05 eV per atom and volumes by 1.5% on average. Its competing phases and elements may have used any of our builds. Put on one zero, their energies agreed within 0.13 meV per atom in nine of ten, but about one magnetic run in fifty ended in another state."}, "notes": ["A learned potential took the relaxation's first steps, and DFT finished it. No distortion of lower symmetry was looked for, except any that an order of spins or orbitals brings, so the crystal may be unstable against one.", "The values with spin–orbit coupling rest on a further run, with no atom moved. All the others leave it out. In our tests on six compounds, our DFT code and VASP differed by 0.01 eV per atom on average in the coupling's effect on the formation energy.", "The hull is built from a list of measured and predicted phases of these elements, in the same method. Most of those were relaxed by a learned potential and then loosely by DFT, which in a few left the potential's cell as it was.", "In our tests the cohesive energies of 22 transition metals missed by 0.4 eV per atom on average, and a compound carries its elements' errors in proportion.", "The states at the Fermi level are averaged over about 0.1 eV.", "A label such as W1 counts that element's sites, in the structure's order.", "The formation energy is relative to hcp Y (ferromagnetic in r²SCAN, unlike the real metal; the moments lower that metal by about 40 meV per Y atom), bcc W and α-rhombohedral B.", "Our list of phases has no other structure of this formula, so none was compared.", "The relaxed crystal is itself among the listed phases, one from the Materials Project."], "values": {"formation_energy_eV_per_atom": -0.387, "energy_above_hull_meV_per_atom": 94, "cohesive_energy_eV_per_atom": 6.99, "band_gap_eV": 0.0, "states_at_fermi_level_per_eV_per_atom": 0.31, "unenhanced_sommerfeld_coefficient_mJ_per_K2_per_mol_of_atoms": 0.73, "density_g_per_cm3": 12.06, "volume_Å3_per_atom": 11.76, "magnetic_order": "none", "formation_energy_with_spin_orbit_eV_per_atom": -0.371, "band_gap_with_spin_orbit_eV": 0.0, "states_at_fermi_level_with_spin_orbit_per_eV_per_atom": 0.32, "dimensions_of_bonding": 3, "is_polar": true, "nearest_neighbours_Å": {"B–B": 1.75, "W–B": 2.24, "Y–B": 2.63}, "neighbours": {"Y": "7 B (4 at 2.63, 2 at 2.72 and 1 at 2.94 Å), 4 Y (2 at 3.11 and 2 at 3.21 Å) and 6 W (4 at 3.24 and 2 at 3.34 Å)", "W1": "7 B (4 at 2.35, 2 at 2.41 and 1 at 2.51 Å) and 10 W at 2.84 to 3.21 Å", "W2": "7 B (2 at 2.24, 4 at 2.36 and 1 at 2.49 Å), 8 W (4 at 2.84, 2 at 3.11 and 2 at 3.21 Å) and 2 Y at 3.34 Å", "W3": "6 B (2 at 2.30 and 4 at 2.31 Å), 6 W (2 at 2.85, 2 at 3.11 and 2 at 3.21 Å) and 4 Y at 3.24 Å", "B1": "2 B at 1.88 Å (111° apart), 6 W (4 at 2.31 and 2 at 2.41 Å) and 1 Y at 2.94 Å", "B2": "2 B at 1.75 Å (125° apart), 5 W (4 at 2.36 and 1 at 2.51 Å) and 2 Y at 2.72 Å", "B3": "2 B at 1.88 Å (111° apart) and 7 W (2 at 2.30, 4 at 2.35 and 1 at 2.49 Å)", "B4": "2 B at 1.75 Å (125° apart), 2 W at 2.24 Å and 4 Y at 2.63 Å"}, "lowest_mixture_of_other_formulas": [{"formula": "YWB3", "space_group": "P2_1/m", "share_of_atoms": 0.625, "formation_energy_eV_per_atom": -0.61, "structure_is_from": "OQMD"}, {"formula": "W2B", "space_group": "I4/mcm", "share_of_atoms": 0.375, "formation_energy_eV_per_atom": -0.266, "structure_is_from": "the Materials Project"}], "energy_above_that_mixture_meV_per_atom": 94}, "structure": {"cell": {"a": 3.107, "b": 3.209, "c": 9.44}, "sites": [["Y", "1a", 0, 0, 0], ["W", "1b", 0, 0.5, 0.4984], ["W", "1c", 0.5, 0, 0.3131], ["W", "1d", 0.5, 0.5, 0.7514], ["B", "1a", 0, 0, 0.6887], ["B", "1b", 0, 0.5, 0.233], ["B", "1c", 0.5, 0, 0.5764], ["B", "1d", 0.5, 0.5, 0.1471]], "relaxed_in": "r²SCAN", "before_relaxation": {"source": "a calculated one from the Materials Project", "space_group": "Pmm2", "cell": {"a": 3.129, "b": 3.23, "c": 9.452}, "sites": [["Y", "1a", 0, 0, 0], ["W", "1b", 0, 0.5, 0.4976], ["W", "1c", 0.5, 0, 0.311], ["W", "1d", 0.5, 0.5, 0.7519], ["B", "1a", 0, 0, 0.6882], ["B", "1b", 0, 0.5, 0.2315], ["B", "1c", 0.5, 0, 0.5764], ["B", "1d", 0.5, 0.5, 0.1454]]}}, "notes_on_the_results": {"notes": ["No lower state came from starting with parallel or opposed spins."]}, "run_times": {"relaxation_and_ground_state": ["The learned potential PET-MAD, first guess at the structure, which DFT may not use (8 atoms): 13 s on 4 vCPUs (AMD EPYC).", "Our DFT code, r²SCAN single point, 8 runs (8 atoms): from 8 s (336 k-points, light settings) to 22 s (968 k-points) on 4 vCPUs (AMD EPYC), summing to 1.9 min.", "Our DFT code, r²SCAN single point, 4 runs (16 atoms, spin-polarised, light settings): from 10 s (180 k-points) to 14 s (168 k-points) on 16 vCPUs (AMD EPYC), summing to 45 s.", "Our DFT code, r²SCAN relaxation, 2 runs (8 atoms): 8 s (378 k-points, 6 steps) and 14 s (968 k-points, 4 steps) on 16 vCPUs (AMD EPYC).", "Our DFT code, r²SCAN single point with band energies (8 atoms, 480 k-points, bands at 390 k-points): 7 s on 16 vCPUs (AMD EPYC).", "Our DFT code, r²SCAN single point with density of states (8 atoms, 200 k-points, 1,600-point k-mesh for the density of states): 23 s on 4 vCPUs (AMD EPYC).", "Our DFT code, r²SCAN+SOC single point with density of states (8 atoms, 200 k-points, 1,600-point k-mesh for the density of states): 16 s on 16 vCPUs (AMD EPYC).", "Together these used 34 vCPU-minutes."]}}